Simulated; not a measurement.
{"material": "R-3m Sb(01-15) on I4/mcm Mo₅Si₃(110)", "family": "joints between two conductors", "design": {"substrate": "Mo5Si3", "film": "Sb", "fit": 1}, "method": "One abrupt interface between two stoichiometric slabs in vacuum, at 0 K, with the film strained to the substrate. Each crystal was relaxed beforehand in r²SCAN+rVV10 in VASP. The learned potential PET-MAD ranked its faces and endings, and with D3 chose the arrangement, and but for a ferromagnet set the film's thinning and inner displacements and each slab's far face, which DFT holds as they are. r²SCAN+rVV10 in our DFT code (PAW, 480 eV, dipole correction) relaxed up to 6 Å on each side of the interface, and the same atoms of each slab alone, for up to three pairs of endings. The values are those of the pair with the highest work of separation less what its two cuts cost in the potential.", "check_against_measurements": {"summary": "The works were compared with published values for 30 pairs. The 6 pairs of solid elements, whose values rest on estimated surface energies, were 0.27 J/m² off (root mean square), but the 24 of a metal on a carbide, nitride or boride, mostly measured as liquid drops and then raised by 28% (the median by which the solid metals' calculated surface energies exceed their liquids' measured surface tensions), were 1.3 J/m² too high on average, and their differences hardly beat predicting none (1.15 against 1.26 J/m²). The work functions of 41 faces, nearly all of elements, were 0.31 eV off, and 0.11 eV too low on average. Works between other compounds, and the distance, are unchecked. About a fifth of the library was added after this comparison: most of its magnets, ordered alloys and semimetals, every crystal of over 24 atoms, and those with Pr, Nd or a noble gas.", "properties": {"work of separation": {"bar": "missed, with an error in a change of 1.18 J/m², against a bar of 0.45 and 1.44 for predicting no change", "least_change_taken_as_resolved": "1.45 J/m²"}, "contact potential": {"bar": "missed, with an error in a change of 0.41 eV, against a bar of 0.30 and 0.82 for predicting no change", "least_change_taken_as_resolved": "0.45 eV"}}}, "known_limit": "Where a line on other endings gives only their values, their warnings weren't printed. Such an ending may have a field, charge in its bands, next to no gap or rearranged atoms, as about half of those in a test of junctions did.", "warnings": ["Nothing tests whether the two crystals would react, or whether this interface could be grown. Other faces, endings or oxygen contents can give very different values."], "caution": "Some of these results are doubtful; see the notes after them.", "substrate": {"formula": "Mo5Si3", "space_group": "I4/mcm", "lattice_lengths_A": [9.634, 9.634, 4.892], "face": "(110)", "cells_in_the_ending": 1, "outer_planes_before_relaxing": "Mo₂Si, Mo₂ at 1.0 Å, Mo₂Si₂ at 2.4 Å", "bare_work_function_eV": 4.57}, "film": {"formula": "Sb", "space_group": "R-3m", "lattice_lengths_A": [4.33, 4.33, 11.337], "face": "(01-15)", "cells_in_the_ending": 1, "outer_planes_before_relaxing": "Sb, Sb at 0.7 Å, Sb at 1.9 Å, Sb at 2.6 Å", "bare_work_function_eV": 4.24}, "fit": "3 cells of Sb(01-15) on 3 of Mo₅Si₃(110), with [3-411] along [1-13], in 100.0 Å² and 132 atoms; the film is strained by +4.9% and +0.5% in the plane and −1.4% along its normal", "values": {"work_of_separation_J_per_m2": 2.22, "shortest_distance_across_A": 2.62, "contact_potential_eV": -0.33}, "standard_errors": {}, "definitions": {"work_of_separation_J_per_m2": "The energy to part the interface into two relaxed slabs, with the film still strained.", "shortest_distance_across_A": "The shortest distance between an atom of the substrate and one of the film.", "contact_potential_eV": "The film's work function less the substrate's, on the bare faces that join."}, "search": ["the learned potential PET-MAD, with D3's dispersion, relaxed 32 placings of 3 pairs of endings, and has a work of separation of 2.25 J/m² for this one", "Mo₅Si₃ ends, before relaxing and in one cell of its face, in Mo₂Si, Mo₂ at 1.0 Å, Mo₂Si₂ at 2.4 Å", "Sb ends, before relaxing and in one cell of its face, in Sb, Sb at 0.7 Å, Sb at 1.9 Å, Sb at 2.6 Å"], "other_endings": ["in the same DFT with Mo₅Si₃ ending in Si, Mo₂Si at 1.0 Å, Mo₂ at 2.0 Å, which ranks 0.82 J/m² behind: contact potential −0.65 eV and work of separation 1.50 J/m²", "in the same DFT with Mo₅Si₃ ending in Si₂, Mo₂Si at 1.0 Å, Mo₂ at 2.0 Å, which ranks 1.21 J/m² behind: contact potential −0.65 eV and work of separation 1.00 J/m²"], "bonding": "shortest distance across 2.62 Å (Sb–Si, the film's atom first); contacts within 1.17 times their covalent radii and 0.7 Å of both atoms' shortest: Sb–Si 1.0 per nm² at 2.62 Å, Sb–Mo 22.0 per nm² at 2.69–3.09 Å", "structure": {"cell_A": [[7.338, 6.812, 0.0], [-7.338, 6.812, 0.0], [0.0, 0.0, 38.4]], "symbols": "Si Si Mo Mo Si Mo Mo Mo Mo Si Si Mo Mo Si Mo Mo Si Si Mo Mo Si Mo Mo Mo Mo Si Si Mo Mo Si Mo Mo Si Si Mo Mo Si Mo Mo Mo Mo Si Si Mo Mo Si Mo Mo Si Si Mo Mo Si Mo Mo Mo Mo Si Si Mo Mo Si Mo Mo Si Si Mo Mo Si Mo Mo Mo Mo Si Si Mo Mo Si Mo Mo Si Si Mo Mo Si Mo Mo Mo Mo Si Si Mo Mo Si Mo Mo Sb Sb Sb Sb Sb Sb Sb Sb Sb Sb Sb Sb Sb Sb Sb Sb Sb Sb Sb Sb Sb Sb Sb Sb Sb Sb Sb Sb Sb Sb Sb Sb Sb Sb Sb Sb", "substrate_atoms": 96, "positions_from_the_learned_potential_A": [[-3.67, 6.82, 7.2], [-6.12, 6.81, 7.2], [-0.0, 11.57, 8.23], [0.0, 8.88, 8.23], [2.45, 10.22, 8.22], [2.44, 7.85, 9.21], [-4.89, 5.78, 9.21], [1.22, 10.22, 10.6], [-1.23, 10.22, 10.6], [0.0, 12.52, 10.59], [-0.0, 7.92, 10.59], [-4.89, 5.81, 11.96], [2.45, 7.81, 11.96], [2.45, 10.22, 12.86], [-0.0, 8.86, 12.99], [0.0, 11.58, 12.99], [-6.12, 6.81, 13.99], [-3.67, 6.81, 13.99], [-4.9, 4.76, 15.0], [2.44, 8.86, 15.0], [0.02, 10.22, 15.09], [0.01, 7.82, 16.03], [0.01, 12.61, 16.03], [-1.22, 10.22, 17.35], [1.21, 10.22, 17.4], [-4.9, 5.7, 17.41], [2.44, 7.93, 17.42], [-0.03, 12.61, 18.76], [-0.03, 7.84, 18.74], [-0.05, 10.22, 19.73], [2.44, 8.82, 19.81], [-4.86, 4.76, 19.77], [6.11, 6.82, 7.2], [3.66, 6.81, 7.2], [2.44, 4.76, 8.23], [-4.89, 8.88, 8.23], [-2.44, 10.22, 8.22], [-2.45, 7.85, 9.21], [4.89, 5.78, 9.21], [-3.67, 10.22, 10.6], [1.22, 3.41, 10.6], [2.45, 5.71, 10.59], [-4.9, 7.92, 10.59], [4.89, 5.81, 11.96], [-2.45, 7.81, 11.96], [-2.45, 10.22, 12.86], [-4.89, 8.86, 12.99], [2.45, 4.76, 12.99], [3.67, 6.81, 13.99], [6.12, 6.81, 13.99], [4.89, 4.76, 14.99], [-2.45, 8.86, 14.99], [2.46, 3.41, 15.11], [-4.89, 7.81, 16.05], [2.45, 5.81, 16.07], [1.21, 3.4, 17.37], [3.66, 3.41, 17.42], [4.9, 5.71, 17.37], [-2.43, 7.91, 17.35], [2.45, 5.79, 18.75], [-4.85, 7.85, 18.73], [2.31, 3.42, 19.72], [-2.39, 8.83, 19.68], [4.91, 4.77, 19.7], [1.22, 6.82, 7.2], [-1.23, 6.81, 7.2], [-2.45, 4.76, 8.23], [4.89, 8.88, 8.23], [0.0, 3.41, 8.22], [-0.0, 1.04, 9.21], [0.0, 5.78, 9.21], [-1.22, 3.41, 10.6], [3.66, 10.22, 10.6], [-2.44, 5.71, 10.59], [4.89, 7.92, 10.59], [0.0, 5.81, 11.96], [0.0, 1.0, 11.96], [0.0, 3.41, 12.86], [4.89, 8.86, 12.99], [-2.45, 4.76, 12.99], [-1.22, 6.81, 13.99], [1.22, 6.81, 13.99], [0.01, 4.76, 14.99], [0.01, 2.04, 14.99], [-2.45, 3.4, 15.08], [4.89, 7.82, 16.01], [-2.44, 5.8, 16.01], [3.66, 10.21, 17.36], [-1.24, 3.4, 17.34], [0.01, 5.7, 17.39], [0.01, 1.1, 17.38], [-2.41, 5.77, 18.68], [4.94, 7.84, 18.69], [-2.48, 3.38, 19.7], [-0.05, 2.08, 19.7], [-0.07, 4.73, 19.71], [-3.56, 5.54, 31.2], [-1.83, 7.82, 30.49], [0.68, 1.0, 29.44], [-4.94, 5.54, 28.7], [-2.53, 7.81, 27.67], [-0.78, 5.54, 26.94], [-6.02, 5.62, 25.64], [-4.34, 7.91, 24.98], [-2.33, 6.11, 23.86], [-0.4, 12.39, 23.32], [-6.21, 6.89, 21.09], [-3.22, 6.65, 21.12], [-3.56, 10.09, 31.2], [5.5, 5.55, 30.49], [0.68, 5.54, 29.44], [2.4, 3.27, 28.7], [4.81, 5.54, 27.67], [-0.78, 10.08, 26.94], [0.9, 3.45, 24.73], [2.48, 5.66, 23.87], [-2.44, 10.69, 24.46], [-0.64, 3.39, 22.2], [0.93, 6.82, 21.17], [-3.45, 10.11, 21.84], [3.78, 7.82, 31.2], [-1.83, 3.28, 30.49], [0.68, 10.08, 29.44], [2.4, 7.81, 28.7], [-2.53, 3.27, 27.67], [-0.78, 1.0, 26.94], [1.31, 7.87, 25.48], [3.08, 10.13, 24.78], [5.29, 8.07, 23.58], [-0.56, 8.34, 23.32], [1.82, 10.27, 22.08], [4.09, 6.96, 21.13]], "relaxed_positions_A": [[-3.67, 6.82, 7.2], [-6.12, 6.81, 7.2], [-0.0, 11.57, 8.23], [0.0, 8.88, 8.23], [2.45, 10.22, 8.22], [2.44, 7.85, 9.21], [-4.89, 5.78, 9.21], [1.22, 10.22, 10.6], [-1.23, 10.22, 10.6], [0.0, 12.52, 10.59], [-0.0, 7.92, 10.59], [-4.89, 5.81, 11.96], [2.45, 7.81, 11.96], [2.45, 10.22, 12.86], [0.0, 8.86, 12.99], [0.0, 11.58, 12.99], [-6.12, 6.81, 13.99], [-3.67, 6.81, 13.99], [-4.89, 4.76, 15.01], [2.44, 8.85, 15.02], [0.03, 10.21, 15.12], [0.0, 7.8, 16.04], [0.01, 12.62, 16.03], [-1.2, 10.22, 17.36], [1.21, 10.21, 17.44], [-4.89, 5.68, 17.41], [2.46, 7.94, 17.43], [0.02, 12.59, 18.76], [-0.01, 7.86, 18.73], [-0.11, 10.22, 19.76], [2.44, 8.84, 19.82], [-4.89, 4.76, 19.78], [6.11, 6.82, 7.2], [3.66, 6.81, 7.2], [2.44, 4.76, 8.23], [-4.89, 8.88, 8.23], [-2.44, 10.22, 8.22], [-2.45, 7.85, 9.21], [4.89, 5.78, 9.21], [-3.67, 10.22, 10.6], [1.22, 3.41, 10.6], [2.45, 5.71, 10.59], [-4.9, 7.92, 10.59], [4.89, 5.81, 11.96], [-2.45, 7.81, 11.96], [-2.45, 10.22, 12.86], [-4.89, 8.86, 12.99], [2.45, 4.76, 12.99], [3.67, 6.81, 13.99], [6.12, 6.81, 13.99], [4.89, 4.77, 14.99], [-2.44, 8.86, 14.99], [2.48, 3.41, 15.11], [-4.88, 7.8, 16.04], [2.45, 5.82, 16.06], [1.23, 3.41, 17.35], [3.67, 3.42, 17.41], [4.92, 5.7, 17.39], [-2.43, 7.93, 17.38], [2.45, 5.8, 18.78], [-4.87, 7.84, 18.72], [2.32, 3.41, 19.7], [-2.43, 8.89, 19.7], [4.89, 4.76, 19.7], [1.22, 6.82, 7.2], [-1.23, 6.81, 7.2], [-2.45, 4.76, 8.23], [4.89, 8.88, 8.23], [0.0, 3.41, 8.22], [-0.0, 1.04, 9.21], [0.0, 5.78, 9.21], [-1.22, 3.41, 10.6], [3.66, 10.22, 10.6], [-2.44, 5.71, 10.59], [4.89, 7.92, 10.59], [0.0, 5.81, 11.96], [0.0, 1.0, 11.96], [0.0, 3.41, 12.86], [4.89, 8.86, 12.99], [-2.45, 4.76, 12.99], [-1.22, 6.81, 13.99], [1.22, 6.81, 13.99], [0.01, 4.77, 14.99], [0.01, 2.05, 14.99], [-2.45, 3.41, 15.11], [4.9, 7.8, 16.01], [-2.43, 5.82, 16.02], [3.68, 10.22, 17.37], [-1.24, 3.4, 17.37], [0.01, 5.69, 17.4], [0.03, 1.1, 17.37], [-2.42, 5.75, 18.69], [4.94, 7.87, 18.69], [-2.5, 3.4, 19.72], [-0.04, 2.12, 19.69], [-0.05, 4.7, 19.73], [-3.66, 5.56, 31.31], [-1.94, 7.83, 30.59], [0.58, 1.01, 29.54], [-5.04, 5.55, 28.8], [-2.63, 7.83, 27.78], [-0.88, 5.55, 27.04], [-6.12, 5.61, 25.66], [-4.43, 7.94, 25.06], [-2.47, 6.13, 23.83], [-0.46, 12.34, 23.31], [-6.26, 6.9, 21.11], [-3.28, 6.69, 21.09], [-3.66, 10.1, 31.31], [5.4, 5.56, 30.59], [0.58, 5.55, 29.54], [2.3, 3.28, 28.8], [4.71, 5.55, 27.78], [-0.88, 10.09, 27.04], [0.87, 3.38, 24.62], [2.4, 5.68, 23.91], [-2.35, 10.5, 24.48], [-0.75, 3.29, 22.17], [0.97, 6.79, 21.16], [-3.53, 10.21, 21.86], [3.67, 7.83, 31.31], [-1.94, 3.29, 30.59], [0.58, 10.1, 29.54], [2.3, 7.83, 28.8], [-2.63, 3.28, 27.78], [-0.88, 1.01, 27.04], [1.2, 7.9, 25.51], [3.02, 10.14, 24.79], [5.15, 7.93, 23.69], [-0.65, 8.34, 23.33], [1.78, 10.26, 22.09], [4.13, 6.98, 21.09]], "largest_force_eV_per_A": 0.075}, "notes_on_the_results": {"warnings": ["The interface has rearranged, moving an atom of Sb in Sb by 1.9 Å. The work includes that, and another search could end elsewhere."]}, "run_times": ["structure search with the learned potential PET-MAD and D3 (132 atoms): 318 s on 16 vCPUs (AMD EPYC).", "r²SCAN+rVV10 relaxation of a slab in our DFT code, 7 runs (36 to 132 atoms): 27 to 303 s each on 16 vCPUs (AMD EPYC, Intel Xeon).", "r²SCAN+rVV10 single point of a slab in our DFT code, 7 runs (36 to 132 atoms): 27 to 243 s each on 16 vCPUs (AMD EPYC)."]}